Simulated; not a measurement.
{"formula": "BaBeF4", "space_group": "Pnma", "property": "band gap", "method": {"name": "HSE06, without phonons or spin–orbit coupling, but for the values that name the coupling", "program": "dft"}, "notes": ["HSE06's band edges were sought on its k-mesh, at points where the ground state's bands lie at or near their edges, and where its own levels pointed to a narrower gap. So a place that symmetry doesn't fix is usually taken from those bands, and is only rough.", "Coordinates of k are in the reciprocal axes of the conventional cell."], "values": {"band_gap_eV": 10.05, "gap_type": "indirect, but nearly direct", "valence_top_at": "near k = (0, 0, 0.33)", "conduction_bottom_at": "Γ", "least_direct_gap_eV": 10.07, "least_direct_gap_at": "Γ", "band_gap_with_spin_orbit_eV": 10.05}, "structure": {"cell": {"a": 8.872, "b": 5.264, "c": 7.042}, "sites": [["Ba", "4c", 0.1873, 0.25, 0.1547], ["Be", "4c", 0.0543, 0.25, 0.6934], ["F", "4c", 0.1748, 0.25, 0.5366], ["F", "4c", 0.3896, 0.25, 0.8727], ["F", "8d", 0.08, 0.0123, 0.821]], "relaxed_in": "r²SCAN", "starting_structure": "a guess, made by putting other elements into another crystal's structure, and relaxing or resizing it with learned potentials"}, "ground_state": {"method": "r²SCAN", "program": "dft", "energy_above_hull_meV_per_atom": 0, "band_gap_eV": 8.7, "magnetic_order": "none"}, "notes_on_the_results": {"notes": ["At their nearest, the two edges' k-points lie 0.30 Å⁻¹ apart.", "Spin–orbit coupling doesn't change the gap in r²SCAN on this structure, and so is taken not to change HSE06's.", "The remaining notes are on the crystal's structure and ground state.", "The crystal's relaxation began in space group P2_1/c with 24 atoms in the primitive cell, and ended within 0.03 Å of the higher symmetry of space group Pnma."], "on_the_method": {"known_error": "In our tests on 19 halides to which it gave over 6 eV, HSE06 was 2 eV narrower than the measured gap on average."}}, "run_times": {"this_property": ["HSE06 single point with band energies (24 atoms, 24 k-points, bands at 4 k-points): 17 s on 16 vCPUs (AMD EPYC).", "r²SCAN+SOC single point with band energies (24 atoms, 36 k-points, with a search for the band edges over many further k-points): 39 s on 16 vCPUs (Intel Xeon).", "Together these used 15 vCPU-minutes.", "Of these, the runs added for a study of the band edges with spin–orbit coupling (methods run: r²SCAN+SOC) used 10 vCPU-minutes.", "A calculation may also rest on runs that weren't added for it."]}}